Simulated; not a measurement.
{"title": "The residual resistivity of Al2Lu (C15) with Lu on sites of Al, 5.9 for each 100 of all its sites, which is 9% of its Al sites", "composition, at.%": {"Lu": 39.2, "Al": 60.8}, "the perfect crystal": "Al2Lu (C15), Fd-3m (227)", "series": ["The residual resistivity of Al2Lu (C15) with Lu on sites of Al", "The residual resistivity of Al2Lu (C15) with defects, about 6 for each 100 of all the crystal's sites", "The residual resistivity of aluminides with the other element on sites of Al, about 6 for each 100 of all the crystal's sites"], "method": "The Kubo–Greenwood formula, summed by our own script on the levels and velocities of plane-wave PAW DFT in VASP 6.6.1, in r²SCAN, PBEsol and LDA, all on structures that PBEsol relaxed at 400 eV on 2×2×2 k-points. Each method has one self-consistent run on each cell, on 8 other inequivalent k-points, at 400 eV, with a Gaussian smearing of 0.1 eV and the PBE PAW datasets Al and Lu_3. The runs have no spin, and no moments were tried. A periodic cell conducts perfectly by itself, so each one's conductivity, as a mean over directions, was summed with an added scattering rate η of 0.1 to 0.5 eV (a Lorentzian's half width), and fitted to 1/(ρ + aη) + cη. The result is the cells' mean ρ, and the extrapolation is our own. The atoms are at rest, so it leaves out phonons, as well as grain boundaries, surfaces, spin–orbit coupling and localisation beyond the cell.", "structures found by": "Three supercells of different shapes each had 68 Lu and 136 Al sites. In each, 12 random Al atoms were replaced by Lu. Each cell was shaken and relaxed on the learned potential PET-MAD, and PBEsol then relaxed its atoms and its cell. The disorder is frozen in, and wasn't annealed. We didn't calculate whether the crystal would hold so much, or would hold it in this form, so a real film may instead have other defects, clusters or a second phase.", "our tests": "We compared about 680 of our results with about 3 defects for each 100 sites, in PBEsol, with the dilute limit by another method and program, which they needn't match exactly. In hosts with ample carriers, about 530 defects with no spin gave a median of 0.99 times that limit, with four fifths between 0.78 and 1.22 times, and all between 0.3 and 2.5. Another 70 weak scatterers, whose limit is under 5 µΩ·cm, gave 0.8 to 2.3 times, and 34 that were run with spin 0.2 to 1.9. In semimetals and other hosts with few carriers, 46 gave 0.1 to 3.3 times. That leaves out the cases that we call unresolved and ten whose guests lay in another place, and no larger amount was compared. The functionals share these errors, so their spread is no bound on them.", "lab check": "This method narrowly passed its lab check on crystals. r²SCAN (or PBEsol, for three with moments) was off by a factor of 1.32 on average, where our limit for passing is 1.35, against the measured residual resistivities of 21 crystals with 2 to 26% of vacancies or solutes. It gave 0.6 to 1.3 times the measured value, but 3.5 times for one nitride whose perfect crystal is unstable. It put in the right order all ten pairs that differ only in amount, and whose measured values differ by over 20%. None had interstitials or exchanged atoms, and none was of NiAl, TiN, Ru, Mo, Rh or Ir.", "results": {"r²SCAN": {"the residual resistivity, in µΩ·cm": 126, "the same from each cell alone, µΩ·cm": [127, 127, 123], "the same from η of 0.2 to 0.6 eV, µΩ·cm": 128, "the same for the perfect crystal, which should give zero, µΩ·cm": 5.0, "states at the Fermi level, per eV and atom": 0.51, "the perfect crystal's states there": 0.58}, "PBEsol": {"the residual resistivity, in µΩ·cm": 125, "the same from each cell alone, µΩ·cm": [126, 124, 126], "the same from η of 0.2 to 0.6 eV, µΩ·cm": 128, "the same for the perfect crystal, which should give zero, µΩ·cm": 5.8, "states at the Fermi level, per eV and atom": 0.57, "the perfect crystal's states there": 0.66}, "LDA": {"the residual resistivity, in µΩ·cm": 127, "the same from each cell alone, µΩ·cm": [128, 126, 129], "the same from η of 0.2 to 0.6 eV, µΩ·cm": 130, "the same for the perfect crystal, which should give zero, µΩ·cm": 6.1, "states at the Fermi level, per eV and atom": 0.58, "the perfect crystal's states there": 0.68}}, "the methods' range, as % of their mean": 2, "the resistivity over the number of defects for each 100 of all the sites, µΩ·cm": {"r²SCAN": 21, "PBEsol": 21, "LDA": 22}, "each element's rough share of the states at the Fermi level within the atoms' spheres, in r²SCAN, %": {"Lu": 87, "Al": 13}, "the relaxed cells, in PBEsol": {"density, g/cm³": 7.09, "the perfect crystal's density, g/cm³": 6.68, "swelling over the perfect crystal with as many sites, % by volume (unsure by 0.5 points or more)": 5.0, "the largest principal strain of any cell against the perfect crystal, at equal volumes, % (unsure by up to 2 points)": 0.4, "rms move of the atoms from their sites, Å": 0.09, "shortest and typical distance from an atom of the first element to the nearest of the second, Å": {"Lu–Lu": [2.78, 3.28], "Lu–Al": [2.79, 3.16], "Al–Al": [2.6, 2.7]}}, "the first cell": {"vectors, Å": [[3.928, -11.759, 7.838], [-11.708, -7.787, -3.879], [7.855, -7.807, -15.627]], "atoms, Å": [["Al", 4.95, -10.78, -10.69], ["Al", 3.03, -10.78, -12.67], ["Al", 2.99, -12.71, -10.71], ["Al", 4.94, -12.68, -12.66], ["Al", -2.91, -14.68, -14.57], ["Al", -4.84, -14.65, -16.58], ["Al", 6.87, -8.81, -10.71], ["Al", -2.9, -16.6, -16.54], ["Al", 4.91, -14.61, -6.88], ["Al", 2.96, -14.63, -8.79], ["Al", 2.94, -16.55, -6.86], ["Al", 4.92, -16.55, -8.79], ["Al", -2.89, -18.54, -10.72], ["Al", 6.89, -10.76, -8.79], ["Al", 6.87, -12.69, -6.85], ["Al", -2.89, -20.49, -12.66], ["Al", 1.0, -14.65, -10.71], ["Al", -0.93, -14.67, -12.66], ["Al", -0.94, -16.6, -10.7], ["Al", 0.99, -16.61, -12.64], ["Al", 4.86, -18.66, -2.88], ["Al", 2.91, -18.52, -4.89], ["Al", -0.97, -8.81, -10.71], ["Al", -2.74, -22.47, -7.0], ["Al", 6.88, -14.63, -4.98], ["Al", 8.88, -16.61, -4.96], ["Al", 0.98, -18.47, -6.85], ["Al", -0.94, -18.52, -8.79], ["Al", -0.91, -20.47, -6.87], ["Al", 0.94, -20.41, -8.79], ["Al", 1.05, -10.76, -6.83], ["Al", -0.93, -10.77, -8.76], ["Al", -0.91, -12.7, -6.83], ["Al", 1.03, -12.69, -8.78], ["Al", 4.96, -6.91, -6.78], ["Al", 3.03, -6.91, -8.72], ["Al", 3.01, -8.82, -6.81], ["Al", 4.94, -8.83, -8.76], ["Al", -2.88, -10.8, -10.68], ["Al", -0.87, -22.57, -4.82], ["Al", -4.8, -12.76, -10.69], ["Al", -2.9, -12.74, -12.64], ["Al", 1.04, -14.61, -2.98], ["Al", -0.9, -14.63, -4.91], ["Al", -0.87, -16.6, -2.97], ["Al", 1.01, -16.58, -4.89], ["Al", 4.91, -10.72, -2.96], ["Al", 2.98, -10.75, -4.89], ["Al", 2.96, -12.66, -2.97], ["Al", 4.91, -12.67, -4.93], ["Al", -2.87, -14.65, -6.83], ["Al", -4.81, -14.68, -8.77], ["Al", -4.84, -16.57, -6.83], ["Al", -2.89, -16.6, -8.77], ["Al", 4.88, -14.66, 1.1], ["Al", 2.93, -14.59, -0.97], ["Al", 2.96, -16.62, 1.1], ["Al", -2.86, -18.57, -2.93], ["Al", -4.88, -18.53, -4.87], ["Al", -4.88, -20.5, -2.84], ["Al", 1.02, -6.85, -2.91], ["Al", -0.92, -6.86, -4.84], ["Al", -0.89, -8.83, -2.95], ["Al", 1.06, -8.81, -4.87], ["Al", -8.84, -10.74, -8.75], ["Al", 2.89, -4.95, -2.92], ["Al", -6.79, -12.78, -8.77], ["Al", -2.82, -6.88, -6.82], ["Al", -0.82, -18.6, -0.98], ["Al", -4.72, -8.76, -6.81], ["Al", -2.84, -8.79, -8.79], ["Al", 0.97, -10.69, 0.89], ["Al", -0.89, -10.72, -1.0], ["Al", -0.91, -12.6, 0.91], ["Al", 1.05, -12.66, -1.03], ["Al", -6.81, -14.6, -2.94], ["Al", 2.93, -6.85, -0.96], ["Al", 2.95, -8.73, 0.92], ["Al", -6.78, -16.56, -4.89], ["Al", -2.82, -10.79, -2.93], ["Al", -4.71, -10.79, -4.83], ["Al", -4.84, -12.71, -2.91], ["Al", -2.85, -12.73, -4.86], ["Al", 1.06, -14.71, 4.99], ["Al", -4.85, -4.88, -2.87], ["Al", -2.84, -4.93, -4.84], ["Al", -6.83, -18.56, 1.12], ["Al", 2.97, -12.76, 4.98], ["Al", 4.92, -12.76, 2.97], ["Al", -4.97, -14.63, -1.0], ["Al", -4.96, -16.64, 1.08], ["Al", -2.88, -6.86, 1.06], ["Al", 2.99, -16.68, -14.54], ["Al", -2.8, -8.88, -0.93], ["Al", 0.94, -2.96, 1.04], ["Al", -0.98, -2.93, -0.93], ["Al", -0.97, -4.88, 1.03], ["Al", 0.96, -4.91, -0.93], ["Al", -7.03, -6.71, -2.82], ["Al", -4.98, -18.56, 3.07], ["Al", -8.88, -8.79, -2.81], ["Al", 4.91, -18.47, -10.73], ["Al", 2.94, -18.52, -12.63], ["Al", 2.93, -20.4, -10.71], ["Al", -2.94, -12.55, 3.01], ["Al", 8.8, -14.63, -10.72], ["Al", 6.88, -14.63, -12.68], ["Al", 6.85, -16.56, -10.73], ["Al", 0.92, -8.72, 2.92], ["Al", 1.0, -18.58, -14.58], ["Al", -8.83, -10.77, -0.89], ["Al", -0.94, -20.51, -14.59], ["Al", -6.86, -12.7, -0.94], ["Al", 8.88, -18.58, -6.85], ["Al", 6.9, -18.52, -8.79], ["Al", 6.98, -20.53, -6.86], ["Al", 8.86, -20.53, -8.73], ["Al", 0.96, -22.43, -10.72], ["Al", -0.95, -22.45, -12.64], ["Al", -0.95, -24.43, -10.71], ["Al", -6.86, -16.62, 3.02], ["Al", 1.17, -10.91, -14.62], ["Al", -0.96, -12.76, -14.57], ["Al", 1.02, -12.72, -16.53], ["Lu", -0.01, -15.7, -15.54], ["Lu", 2.01, -13.72, -13.58], ["Lu", 4.01, -11.73, -15.6], ["Lu", 5.92, -9.77, -13.65], ["Lu", 0.0, -19.49, -11.7], ["Lu", 1.97, -17.52, -9.75], ["Lu", 3.94, -15.61, -11.69], ["Lu", 5.89, -13.67, -9.75], ["Lu", 7.85, -11.73, -11.68], ["Lu", -1.92, -17.58, -13.63], ["Lu", 0.03, -23.52, -7.75], ["Lu", 1.86, -21.49, -5.77], ["Lu", 0.97, -8.79, -12.79], ["Lu", 3.92, -19.38, -7.84], ["Lu", 5.92, -17.56, -5.95], ["Lu", 6.91, -16.64, -2.92], ["Lu", 7.85, -15.63, -7.84], ["Lu", -1.88, -21.45, -9.79], ["Lu", -3.84, -15.66, -11.68], ["Lu", -1.89, -13.7, -9.74], ["Lu", 0.0, -11.77, -11.67], ["Lu", 2.02, -9.81, -9.73], ["Lu", 4.04, -7.86, -11.74], ["Lu", -5.76, -13.71, -13.6], ["Lu", -3.9, -19.49, -7.85], ["Lu", -1.91, -17.53, -5.87], ["Lu", 0.03, -15.6, -7.8], ["Lu", 2.0, -13.65, -5.88], ["Lu", 3.95, -11.72, -7.81], ["Lu", 5.91, -9.79, -5.85], ["Lu", 0.1, -19.54, -3.89], ["Lu", 1.98, -17.61, -1.95], ["Lu", 4.89, -16.65, -0.91], ["Lu", 3.89, -15.57, -3.98], ["Lu", 5.82, -13.64, -2.01], ["Lu", -2.9, -20.6, -4.88], ["Lu", -3.79, -11.78, -7.83], ["Lu", -1.84, -9.81, -5.85], ["Lu", 0.02, -7.88, -7.76], ["Lu", 1.99, -5.93, -5.8], ["Lu", -6.78, -10.74, -6.81], ["Lu", -7.73, -11.73, -11.51], ["Lu", -5.75, -9.74, -9.75], ["Lu", -3.87, -15.61, -3.93], ["Lu", -1.84, -13.62, -2.02], ["Lu", 0.08, -11.71, -3.93], ["Lu", 2.02, -9.75, -1.97], ["Lu", 3.95, -7.84, -3.89], ["Lu", -5.79, -13.7, -5.82], ["Lu", -3.95, -19.51, 0.04], ["Lu", -1.82, -17.66, 2.06], ["Lu", -0.92, -14.63, 2.97], ["Lu", 0.18, -15.65, -0.04], ["Lu", 1.98, -13.67, 1.94], ["Lu", 2.94, -10.72, 2.94], ["Lu", 3.96, -11.76, -0.05], ["Lu", -5.85, -17.56, -1.99], ["Lu", -2.97, -14.58, 1.03], ["Lu", -2.89, -16.61, -0.93], ["Lu", -7.87, -11.77, -3.8], ["Lu", -5.85, -9.91, -1.88], ["Lu", -4.87, -6.96, -0.98], ["Lu", -3.7, -7.86, -3.89], ["Lu", -1.87, -5.87, -1.92], ["Lu", 0.0, -3.91, -3.86], ["Lu", -9.81, -9.77, -5.76], ["Lu", -6.76, -8.75, -4.73], ["Lu", -7.81, -15.57, 0.08], ["Lu", -5.93, -13.61, 2.05], ["Lu", -3.93, -11.67, -0.02], ["Lu", -1.92, -9.76, 1.98], ["Lu", 0.01, -7.79, -0.01], ["Lu", 1.94, -5.86, 1.99], ["Lu", -3.96, -15.65, 4.01], ["Lu", 5.92, -21.4, -9.71], ["Lu", 0.02, -11.69, 4.01], ["Lu", 9.78, -17.55, -9.72], ["Lu", 7.8, -7.82, -15.58], ["Lu", -2.01, -13.65, -17.5], ["Lu", 2.97, -22.41, -8.65]]}, "run_times": ["relaxations with the learned potential PET-MAD, and not DFT, 4 runs (204 atoms): 16 to 49 s each on 4 vCPUs (AMD EPYC, Intel Xeon).", "PBEsol relaxation, in VASP, 4 runs (204 atoms): 754 to 3,369 s each on 32 vCPUs (AMD EPYC, Intel Xeon).", "r²SCAN single point with optical matrix elements, in VASP, 6 runs (204 atoms): 1,765 to 8,797 s each on 32 vCPUs (AMD EPYC, Intel Xeon).", "PBEsol single point with optical matrix elements, in VASP, 6 runs (204 atoms): 1,605 to 3,133 s each on 32 vCPUs (AMD EPYC, Intel Xeon).", "LDA single point with optical matrix elements, in VASP, 6 runs (204 atoms): 1,062 to 4,083 s each on 32 vCPUs (AMD EPYC)."]}